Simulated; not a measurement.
{"material": "amorphous SiO₂/largely crystalline HfO₂ with an oxide layer of 50% Nd and 50% Sc", "family": "dipole layers between amorphous silica and largely crystalline hafnia", "design": {"dopant": "Sc", "codopant": "Nd", "share": 50}, "added_cations_1e14_per_cm2": {"Nd": 3.63, "Sc": 3.63}, "method": "Learned potentials made this structure. NEP89 quenched the two films, and PET-MAD relaxed them, and then, with every mass set to 25 u, melted the middle of the stack at 5000 K, held it at 3200 K for 4.5 ps, cooled it to 1400 K in 9 ps and then to 100 K, and relaxed it. r²SCAN in our DFT code at 500 eV (PAW, Γ point, dipole correction) then relaxed it for up to 12 steps, towards 0.12 eV/Å. Atoms tagged 0 stayed where the potentials put them, and those tagged 2 moved as one body. The undoped stacks' and crystalline oxides' values were calculated beforehand in our DFT code, with the same PAW files. A threshold shift is the vacuum step of a blank, which is the same stack with a layer of HfO₂, less this stack's. The learned potential is poor for open 4f shells, so it melted La in place of Nd, and only the DFT relaxation tells the two apart. There Nd is trivalent, with its 4f electrons held in the core, so their levels are left out of the gap.", "check_against_measurements": "This method missed its check: for six elements, differences between mean shifts were 0.32 V off, where 0.25 was allowed and predicting no change gives 0.44. That supports a large change's direction, and not its size. The other quantities are unchecked. No measured shift was compared for Nd. Measured with Sc alone, in other stacks: −0.05 V for a whole film of its oxide, with fixed charge taken out (Adachi et al., ECS Transactions 11(4), 157, 2007).", "limits": "There is no silicon channel, gate metal or fixed charge, and the layer was put at the interface by hand. The potentials have no explicit long-range electrostatics. PET-MAD's energies favour large dipoles more than r²SCAN's do, so it probably exaggerates differences between layers. The slab's free faces can set its gap. The melt's height is fixed by an assumed volume for each oxide, which the added thickness mostly repeats.", "note": "This is one small glass. Its step scatters from glass to glass by 0.6 to 1.2 V, depending on the layer, so only the mean of many is a prediction. A state's shares are as our DFT code divides it among the atoms, and another division would give other shares.", "caution": "Some of these results are doubtful; see the notes after them.", "zero_of_the_shifts": "The blank only adds HfO₂ to HfO₂, which should shift nothing, yet its vacuum step lies 0.26 ± 0.05 V from that of the stack with no layer, for an unknown cause. So the zero of these shifts is unsure by about that much, and those from the blank were mostly more negative than the measured ones.", "threshold_shift_of_all_cells_V": {"mean": -0.433, "standard_error": 0.063, "cells": 128, "mean_from_the_stack_with_no_layer": -0.168}, "r2SCAN": {"vacuum_step_hafnia_less_silica_eV": -1.75, "slab_gap_eV": 3.264, "highest_filled_state_shares": {"Si": 0.0, "O": 0.95, "Hf": 0.04, "Sc": 0.0, "Nd": 0.0}, "lowest_empty_state_shares": {"Si": 0.0, "O": 0.44, "Hf": 0.55, "Sc": 0.01, "Nd": 0.0}, "threshold_shift_V": -0.271, "largest_force_left_eV_per_angstrom": 0.855, "dopants": {"Nd": {"effective_coordination_number": 4.98, "oxygen_bond_angstrom": 2.375, "share_of_its_oxygens_on_Si": 0.5, "share_of_its_oxygens_on_Hf": 0.7}, "Sc": {"effective_coordination_number": 4.86, "oxygen_bond_angstrom": 2.058, "share_of_its_oxygens_on_Si": 0.55, "share_of_its_oxygens_on_Hf": 0.55}}, "Si_O_Si_bridges": 39, "oxygens_on_one_Si": 18, "O_O_bonds": 0}, "structure_from_the_learned_potentials": {"cell_angstrom": [10.5, 10.5, 29.0], "elements": "Si O O Si O O Si O O O O O O O O O O O Si Si O Si O O O O Si Si O O Si O O Si Si O Si O Si Si O O O O Si Si O O O O O O O Si Si O O O Si Si Si O O Si O O O Si O O O Si O Hf Hf O Hf O O O Hf O O Hf O O O O O O Hf Hf Hf O O O O Hf O Hf Hf O O Hf Hf O O Hf O Hf Hf O Hf O Hf O Hf O O O O O Hf O O Hf O O O Hf O O O O O O O O O O O Hf O Hf Sc O Sc O O Nd O O O O O Sc O Nd O O Sc O Nd Nd", "tags": "11011001011100100110111101100100010001010000011110010010001101101000101011122212211221222112121122221112122112222112111122112212112121122122111211111111111111111111", "positions_angstrom": [[5.35, 9.77, 10.998], [3.789, 6.622, 9.816], [6.627, 9.704, 5.399], [1.07, 0.696, 11.311], [5.184, 3.37, 12.832], [6.718, 4.893, 7.593], [4.509, 2.993, 8.306], [5.882, 2.902, 9.136], [7.6, 8.615, 7.691], [2.279, 10.344, 11.873], [5.293, 5.753, 11.838], [6.737, 9.704, 10.117], [5.556, 5.339, 5.256], [1.045, 4.351, 5.916], [4.157, 9.918, 9.893], [8.348, 3.036, 8.256], [1.243, 9.675, 5.53], [7.489, 4.66, 10.19], [0.85, 6.166, 11.075], [0.204, 8.68, 6.306], [4.95, 8.279, 11.59], [7.87, 1.733, 15.558], [3.872, 10.156, 17.655], [0.896, 7.608, 10.267], [4.457, 6.346, 7.375], [9.995, 5.074, 15.574], [5.144, 6.918, 10.708], [7.862, 9.688, 6.476], [9.864, 2.401, 6.219], [9.742, 3.157, 10.459], [4.021, 10.445, 8.416], [7.293, 3.114, 5.808], [2.915, 6.08, 5.283], [0.686, 3.3, 9.854], [3.371, 5.82, 8.438], [4.822, 3.277, 6.726], [7.117, 3.914, 8.837], [0.131, 1.05, 12.615], [1.555, 5.878, 6.172], [5.856, 4.827, 13.068], [3.652, 4.265, 8.856], [3.831, 10.454, 5.295], [1.917, 5.953, 7.753], [3.85, 1.557, 8.505], [6.113, 4.17, 6.254], [3.947, 8.941, 15.424], [6.436, 7.199, 9.733], [8.636, 1.642, 14.123], [5.408, 0.34, 12.15], [1.891, 1.73, 6.148], [5.171, 9.845, 7.434], [1.281, 4.805, 10.259], [8.015, 0.734, 6.964], [0.844, 2.901, 6.653], [10.169, 2.131, 13.739], [9.223, 9.119, 5.798], [2.683, 10.059, 7.58], [0.941, 3.118, 8.266], [10.484, 8.792, 9.518], [7.41, 8.455, 9.308], [2.395, 0.167, 6.093], [9.938, 5.994, 11.849], [0.341, 7.537, 14.453], [8.362, 2.306, 6.785], [0.275, 10.243, 10.222], [4.749, 7.971, 5.376], [0.517, 7.113, 5.915], [4.431, 6.442, 5.761], [8.957, 8.322, 9.809], [0.293, 8.938, 7.913], [1.602, 2.165, 10.696], [5.069, 9.499, 5.835], [0.482, 2.184, 15.143], [6.649, 2.508, 19.659], [7.358, 8.93, 19.754], [3.686, 9.15, 21.925], [4.804, 7.401, 22.214], [6.169, 0.398, 23.686], [9.952, 2.412, 18.314], [3.685, 5.655, 21.925], [4.801, 0.4, 22.211], [8.548, 6.348, 17.421], [10.171, 4.077, 20.187], [7.467, 9.144, 23.314], [3.686, 2.152, 21.923], [0.066, 10.339, 17.069], [8.937, 5.647, 21.926], [6.213, 2.144, 21.728], [8.611, 0.394, 23.736], [0.409, 5.322, 18.056], [0.154, 3.446, 16.69], [2.219, 9.148, 23.318], [1.699, 5.685, 19.604], [3.362, 3.902, 23.738], [1.684, 8.626, 17.857], [7.51, 6.894, 19.778], [8.611, 3.893, 23.735], [4.801, 3.903, 22.211], [8.616, 7.396, 23.742], [7.464, 2.143, 23.312], [5.736, 0.276, 17.099], [7.456, 4.786, 13.27], [4.341, 7.893, 16.64], [2.216, 2.15, 23.313], [3.918, 5.984, 15.93], [0.92, 3.901, 23.687], [8.938, 9.144, 21.925], [0.728, 9.153, 19.623], [5.545, 5.472, 17.323], [10.055, 7.396, 22.217], [10.051, 3.895, 22.212], [0.967, 9.139, 21.734], [7.466, 5.645, 23.314], [10.325, 7.129, 20.042], [3.631, 8.149, 18.581], [3.368, 7.403, 23.744], [1.969, 0.349, 17.104], [7.525, 4.252, 19.124], [10.215, 0.448, 20.163], [4.937, 7.346, 19.992], [6.215, 9.142, 21.73], [6.174, 7.396, 23.688], [5.871, 5.628, 19.329], [2.309, 3.845, 19.834], [6.17, 3.899, 23.686], [2.216, 5.651, 23.317], [5.612, 1.93, 18.152], [0.963, 2.144, 21.73], [7.483, 0.616, 19.656], [1.092, 2.298, 19.569], [6.214, 5.646, 21.729], [3.769, 7.668, 14.394], [0.964, 5.644, 21.732], [1.948, 0.385, 19.222], [6.281, 1.956, 15.351], [3.362, 0.402, 23.736], [8.936, 2.143, 21.922], [2.307, 7.698, 20.051], [0.925, 7.395, 23.693], [0.92, 0.4, 23.687], [6.172, 9.179, 18.258], [9.109, 5.617, 19.259], [3.096, 6.187, 18.034], [10.052, 0.395, 22.212], [8.757, 4.394, 11.646], [5.316, 5.34, 14.566], [5.082, 1.418, 13.748], [5.103, 10.07, 15.206], [1.802, 2.369, 17.461], [2.822, 3.618, 12.791], [9.15, 9.025, 18.844], [10.352, 3.638, 13.12], [8.542, 3.002, 16.327], [7.844, 0.455, 16.596], [2.364, 5.118, 14.965], [0.477, 5.613, 13.966], [3.251, 1.936, 13.934], [7.472, 5.031, 15.904], [5.161, 3.902, 20.114], [2.5, 9.695, 15.372], [9.136, 0.55, 18.279], [1.897, 6.197, 12.335], [10.344, 7.645, 16.653], [2.03, 8.524, 13.09]]}, "structure_after_r2SCAN": {"cell_angstrom": [10.5, 10.5, 29.0], "elements": "Si O O Si O O Si O O O O O O O O O O O Si Si O Si O O O O Si Si O O Si O O Si Si O Si O Si Si O O O O Si Si O O O O O O O Si Si O O O Si Si Si O O Si O O O Si O O O Si O Hf Hf O Hf O O O Hf O O Hf O O O O O O Hf Hf Hf O O O O Hf O Hf Hf O O Hf Hf O O Hf O Hf Hf O Hf O Hf O Hf O O O O O Hf O O Hf O O O Hf O O O O O O O O O O O Hf O Hf Sc O Sc O O Nd O O O O O Sc O Nd O O Sc O Nd Nd", "tags": "11011001011100100110111101100100010001010000011110010010001101101000101011122212211221222112121122221112122112222112111122112212112121122122111211111111111111111111", "positions_angstrom": [[5.381, 9.747, 10.919], [3.774, 6.681, 9.778], [6.627, 9.704, 5.399], [1.279, 0.775, 11.265], [4.742, 3.312, 12.644], [6.718, 4.893, 7.593], [4.509, 2.993, 8.306], [5.884, 2.91, 9.14], [7.6, 8.615, 7.691], [2.552, 10.614, 11.947], [5.25, 5.706, 11.711], [6.755, 9.709, 10.043], [5.556, 5.339, 5.256], [1.045, 4.351, 5.916], [4.138, 9.853, 9.867], [8.348, 3.036, 8.256], [1.243, 9.675, 5.53], [7.49, 4.698, 10.164], [0.796, 6.131, 11.006], [0.204, 8.68, 6.306], [5.004, 8.271, 11.557], [7.842, 1.902, 15.13], [3.734, 10.551, 16.976], [0.914, 7.605, 10.268], [4.457, 6.346, 7.375], [9.643, 5.15, 15.06], [5.152, 6.913, 10.648], [7.862, 9.688, 6.476], [9.864, 2.401, 6.219], [9.716, 3.132, 10.453], [4.021, 10.445, 8.416], [7.293, 3.114, 5.808], [2.915, 6.08, 5.283], [0.666, 3.31, 9.841], [3.371, 5.82, 8.438], [4.822, 3.277, 6.726], [7.117, 3.914, 8.837], [0.263, 1.057, 12.53], [1.555, 5.878, 6.172], [5.565, 4.695, 12.922], [3.652, 4.265, 8.856], [3.831, 10.454, 5.295], [1.917, 5.953, 7.753], [3.85, 1.557, 8.505], [6.113, 4.17, 6.254], [3.841, 9.108, 15.072], [6.474, 7.192, 9.71], [8.716, 1.865, 13.762], [5.494, 0.388, 11.987], [1.891, 1.73, 6.148], [5.171, 9.845, 7.434], [1.179, 4.855, 10.12], [8.015, 0.734, 6.964], [0.844, 2.901, 6.653], [10.277, 2.246, 13.505], [9.223, 9.119, 5.798], [2.683, 10.059, 7.58], [0.941, 3.118, 8.266], [10.536, 8.805, 9.519], [7.445, 8.45, 9.294], [2.395, 0.167, 6.093], [9.837, 5.999, 11.736], [0.2, 7.885, 14.047], [8.362, 2.306, 6.785], [0.52, 10.178, 10.279], [4.749, 7.971, 5.376], [0.517, 7.113, 5.915], [4.431, 6.442, 5.761], [8.994, 8.401, 9.827], [0.293, 8.938, 7.913], [1.646, 2.206, 10.587], [5.069, 9.499, 5.835], [0.596, 2.372, 14.91], [6.504, 3.068, 19.061], [7.304, 9.541, 19.246], [3.55, 9.738, 21.372], [4.667, 7.99, 21.661], [6.032, 0.987, 23.133], [10.122, 2.99, 17.914], [3.548, 6.244, 21.373], [4.665, 0.989, 21.658], [8.456, 6.879, 16.756], [10.03, 4.824, 19.646], [7.331, 9.733, 22.762], [3.55, 2.741, 21.371], [0.178, 10.89, 16.714], [8.8, 6.236, 21.373], [6.076, 2.733, 21.175], [8.475, 0.983, 23.184], [0.304, 5.832, 17.498], [0.281, 4.02, 16.309], [2.082, 9.737, 22.766], [1.488, 6.143, 19.152], [3.226, 4.491, 23.185], [1.453, 8.771, 17.328], [7.355, 7.489, 19.187], [8.475, 4.482, 23.182], [4.665, 4.492, 21.659], [8.48, 7.985, 23.19], [7.327, 2.732, 22.759], [5.62, 0.665, 16.554], [7.167, 4.594, 13.189], [4.278, 8.185, 16.357], [2.079, 2.739, 22.761], [3.776, 6.254, 15.804], [0.783, 4.49, 23.135], [8.802, 9.733, 21.372], [0.637, 9.7, 19.014], [5.475, 5.877, 16.883], [9.919, 7.985, 21.664], [9.915, 4.484, 21.659], [0.83, 9.728, 21.182], [7.33, 6.234, 22.762], [10.139, 7.718, 19.486], [3.406, 8.672, 18.17], [3.231, 7.992, 23.192], [2.055, 1.007, 16.28], [7.396, 4.809, 18.482], [10.199, 1.018, 19.591], [4.789, 7.932, 19.509], [6.078, 9.731, 21.178], [6.038, 7.985, 23.135], [5.698, 6.222, 18.865], [2.189, 4.344, 19.417], [6.033, 4.488, 23.133], [2.079, 6.24, 22.765], [5.531, 2.384, 17.552], [0.826, 2.733, 21.177], [7.457, 1.234, 19.114], [1.245, 2.623, 19.054], [6.078, 6.235, 21.177], [3.642, 7.71, 14.172], [0.828, 6.233, 21.179], [2.063, 0.734, 18.707], [6.258, 2.051, 14.82], [3.226, 0.991, 23.183], [8.799, 2.732, 21.369], [2.132, 8.224, 19.625], [0.788, 7.984, 23.14], [0.784, 0.989, 23.134], [5.998, 9.739, 17.863], [8.96, 6.243, 18.641], [3.107, 6.552, 17.806], [9.916, 0.984, 21.66], [8.672, 4.326, 11.622], [4.9, 5.203, 14.363], [4.85, 1.383, 13.488], [5.058, 10.134, 14.74], [1.957, 2.898, 17.044], [2.626, 3.724, 13.51], [9.036, 9.64, 18.252], [10.592, 3.708, 12.896], [8.43, 3.072, 16.092], [7.808, 0.57, 16.093], [1.965, 5.228, 15.102], [0.242, 5.96, 13.722], [3.258, 1.973, 14.75], [7.342, 5.135, 15.631], [5.049, 4.449, 19.574], [2.383, 9.787, 14.841], [9.113, 1.228, 17.739], [1.808, 6.183, 12.293], [10.032, 8.526, 16.131], [2.038, 8.579, 12.778]]}, "notes_on_the_results": {"known_limit": "Where our DFT code holds a lanthanide's 4f shell in the core, it uses pslibrary's PAW files with an added f projector. That projector was set by agreement with VASP, so a repeat in VASP isn't wholly independent. "}, "run_times": ["melt and quench of 2 cells with the learned potential PET-MAD, 64 runs (164 atoms): 2,202 to 6,378 s each on 4 vCPUs (AMD EPYC, Intel Xeon).", "r²SCAN relaxation in our DFT code, 128 runs (164 atoms): 132 to 704 s each on 16 vCPUs (AMD EPYC, Intel Xeon).", "HSE06 single point in our DFT code, 4 runs (164 atoms): 435 to 778 s each on 16 vCPUs (AMD EPYC)."]}